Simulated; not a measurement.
{"property": "migration barrier, by several methods", "host": "LiTaO3", "host_structure": "rhombohedral", "defect": "interstitial B", "charge": 3, "unpaired_electrons": 0, "definition": "The highest point of the lowest path that was found on which the guest can travel without end in at least one direction, counted from the defect's lowest form (a form is a relaxed local minimum), at a fixed charge and spin. As for diffusion in equilibrium, the path needn't pass through that form, though a guest that starts there has to get out of it first. The guest may take a host atom's site while that atom stays beside it (within 3.3 Å for the lowest form, unless the path has a lower one, and about 4.7 Å on the way, or 0.3 Å more in the larger cell). It leaves out the energy to form the defect, and any trapping at others. That path is r²SCAN's, for travel along [1 2 -1]. A rough first look in r²SCAN tried the charges +3, +1 and −1. This one was taken as the lowest of those over part of the gap. It needn't be the stable one at a given Fermi level.", "in_every_method": "The structures are r²SCAN's, in fixed supercells on the host's r²SCAN lattice, and the other methods' values are at those. A method shares the doubts of those that it builds on. There is no zero-point, thermal or spin–orbit term, and the two functionals have no added dispersion term. The values are for supercells with no spin polarisation, and a state with opposite moments on two parts of the defect can be lower. A charged cell has a uniform background, and no correction, which would nearly cancel in a barrier.", "check_against_measurements": "The only measured barriers of interstitials in oxides were of H, Li and He in TiO₂, SnO₂ and In₂O₃. The methods agreed far better with each other than with those. The search can miss a lower form or path, which no later method would mend, and a measured barrier can include trapping or be along a harder direction.", "methods": [{"method": "r²SCAN", "program": "dft", "how": "Plane-wave PAW DFT, on the host's r²SCAN lattice, with the supercell fixed and all atoms free. Forms were relaxed from many starts and joined by climbing-image elastic bands, in r²SCAN at 420 eV, in 80 sites with one mean-value k-point. The search then went on from its low forms and hops in 250 sites with the Γ point. In all it took 111 relaxations and 106 bands in r²SCAN. r²SCAN's barrier is from single points on the deciding structures, at 520 eV with one mean-value k-point. Those runs were made earlier, and aren't among the times below.", "known_error": "It missed 5 measured barriers in oxides by 0.42 eV on average (at worst 1.16 too low).", "barrier_eV": 1.21}, {"method": "HSE06", "program": "dft", "how": "r²SCAN's value, plus the change from r²SCAN to HSE06 in self-consistent single points, in 80 sites at 520 eV with one mean-value k-point.", "known_error": "It missed 5 measured barriers in oxides by 0.44 eV on average (at worst 1.17 too low).", "barrier_eV": 1.21}, {"method": "RPA+ on r²SCAN's orbitals", "program": "dft", "how": "r²SCAN's value, plus the change from r²SCAN to exact exchange with random-phase correlation and a local short-range correction, evaluated once on r²SCAN's orbitals. That is for the whole cell of 80 sites at 500 eV, without the cores' correlation, at the one k-point (½, ½, 0).", "known_error": "It missed 5 measured barriers in oxides by 0.47 eV on average (at worst 1.16 too low). Another k-point moved its change by up to 0.24 eV in a test with a small gap, and by 0.03 or less in four others.", "barrier_eV": 1.19, "each_run_with_its_scf": ["12.8 minutes on 32 vCPUs, with 19 GiB", "11.2 minutes on 32 vCPUs, with 19 GiB"]}, {"method": "RPA+ on HSE06's orbitals", "program": "dft", "how": "HSE06's value, plus the change from HSE06 to exact exchange with random-phase correlation and a local short-range correction, evaluated once on HSE06's orbitals. That is for the whole cell of 80 sites at 500 eV, without the cores' correlation, at the one k-point (½, ½, 0).", "known_error": "It missed 5 measured barriers in oxides by 0.47 eV on average (at worst 1.16 too low). Other k-points moved its change by up to 0.05 eV in five hops in Si and Ge.", "barrier_eV": 1.21, "each_run_with_its_scf": ["14.4 minutes on 32 vCPUs, with 28 GiB", "15.3 minutes on 32 vCPUs, with 28 GiB"]}, {"method": "CCSD(T) embedded in RPA+", "program": "dft", "how": "The value in RPA+ on HSE06's orbitals, plus the change when coupled cluster with singles, doubles and perturbative triples replaces it for 68 electrons on and around 1 B, 2 Li and 8 O, in the same cell and at the same k-point. It keeps about 8 to 11 virtual natural orbitals for each occupied one, with an MP2 correction for more. The rest of the crystal stays in RPA+.", "known_error": "It missed 5 measured barriers in oxides by 0.46 eV on average (at worst 1.13 too low). A larger region or more virtual orbitals moved it by up to 0.03 eV in five simple closed-shell hops.", "barrier_eV": 1.22, "each_run_with_its_scf_and_rpa": ["49.7 minutes on 32 vCPUs, with 43 GiB", "56.5 minutes on 32 vCPUs, with 38 GiB"]}], "warnings_in_those_runs": {"correlation_precision": "With these settings, the correlated method runs partly below double precision."}, "structures": {"about": "r²SCAN's places in the smaller cell, in Å, of the atoms near the change, at the minimum and then at the saddle, where like atoms are paired by nearness. The saddle needn't lie beside the minimum, so the arrows needn't show a single hop, and an atom's periodic image may be nearer to the guest than the place that is shown. A star marks CCSD(T)'s region.", "unit_cell_ang": [[5.137, 0.0, 0.0], [-2.568, 4.449, 0.0], [0.0, 0.0, 13.802]], "supercell_ang": [[-5.137, 8.897, 0.0], [5.137, 8.897, 0.0], [-5.137, -2.966, -9.201]], "atoms": ["B* 0.00 0.00 0.00 → -0.29 0.63 -1.06", "Li* 0.83 -0.98 2.11 → 0.80 -0.83 0.97", "O* -0.77 -0.89 -0.69 → -0.87 -0.66 -0.87", "O* -0.21 0.58 1.22 → -0.10 0.88 1.54", "O* -0.85 2.35 -0.84 → -0.84 1.89 -0.87", "O* 1.10 0.49 -0.70 → 1.13 0.58 -0.85", "O* 2.69 -0.92 1.47 → 2.71 -0.89 1.42", "O* -0.26 -2.52 1.49 → -0.24 -2.47 1.42", "O* -0.22 0.42 -3.16 → -0.21 0.43 -3.04", "Li* -1.89 0.73 -1.63 → -2.31 0.73 -1.73", "O* 1.38 -2.33 3.68 → 1.41 -2.39 3.76", "O 1.74 0.43 3.69 → 1.80 0.44 3.77", "O -0.82 -0.61 3.69 → -0.87 -0.63 3.76", "Ta 0.82 -0.94 -2.32 → 0.90 -1.05 -2.32", "O 1.70 -2.13 -0.95 → 1.65 -2.15 -0.88", "Ta 0.78 2.40 0.19 → 0.89 2.31 0.36", "Ta 0.79 -0.85 4.80 → 0.77 -0.88 4.72", "Ta 0.79 -3.85 2.42 → 0.74 -3.79 2.42", "Li 3.30 -2.31 3.08 → 3.28 -2.37 3.09", "Ta 3.36 0.63 2.39 → 3.38 0.56 2.47", "O -2.48 -0.94 1.49 → -2.42 -0.87 1.44", "Li -1.71 -2.33 3.23 → -1.74 -2.29 3.13", "Ta 3.29 -2.31 0.09 → 3.35 -2.37 0.12", "Ta -1.87 -2.47 0.23 → -1.84 -2.30 0.14", "O 2.40 -3.60 1.43 → 2.40 -3.58 1.46", "Ta -1.96 0.59 2.49 → -1.77 0.66 2.41", "Li 0.76 2.08 -3.77 → 0.78 2.09 -3.74", "O 2.30 1.92 1.38 → 2.40 1.97 1.43"]}, "run_times": ["r²SCAN single point, in the DFT code, 2 runs (81 atoms): 8 s each on 16 vCPUs (AMD EPYC).", "HSE06 single point, in the DFT code, 2 runs (81 atoms): 31 s each on 16 vCPUs (AMD EPYC).", "RPA+ single point on r²SCAN's orbitals, in the DFT code, 2 runs (81 atoms): 674 to 768 s each on 32 vCPUs (AMD EPYC).", "RPA+ single point on HSE06's orbitals, in the DFT code, 2 runs (81 atoms): 867 to 922 s each on 32 vCPUs (AMD EPYC).", "CCSD(T) within RPA+ single point on HSE06's orbitals, in the DFT code, 2 runs (81 atoms): 2,981 to 3,394 s each on 32 vCPUs (AMD EPYC)."]}